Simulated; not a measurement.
{"material": "amorphous Sn₄₅Zn₃₆In₁₉ oxide", "family": "amorphous oxide semiconductors", "design": {"base": "Sn", "second": "In", "second_percent": 19, "third": "Zn", "third_percent": 36, "fourth": null, "fourth_percent": 0}, "nominal_atomic_percent": {"In": 7.47, "O": 60.71, "Sn": 17.68, "Zn": 14.15}, "method": "The learned potential PET-MAD-S 1.6 cooled 6 melts of about 101 atoms (starting temperature 3000 to 3800 K) at 65 to 84 K/ps, with its pressure corrected to DFT's, to 45% of their starting temperature, and then to 300 K in a few ps. r²SCAN+rVV10 then relaxed each glass's atoms and volume at 0 K. Springs kept the hot anions from pairing. So fast a quench leaves more disorder than a real glass has, and the composition may really crystallise or unmix. VASP then calculated the cells in r²SCAN+rVV10 at one k-point, without spin. A cell counts as relaxed if no force is over 0.15 eV/Å. A learned potential proposes how the ions follow a strain or a field, and directions in which it slides are pinned. That can leave one cell's modulus a fifth too high. The moduli are Voigt's averages, an upper bound. Neighbours are counted within 1.32 times the cation's usual distance to its three nearest anions, and their means are over the cations. The mean bond length averages each kind of bond's median. The formation energy is from the elements' crystals and molecules, whose runs had their own cutoff and k-meshes, with no correction. The electrons' responses are plain r²SCAN's. ε∞ is from our DFT code, by perturbation theory on a 3×3×3 mesh, with the cells as VASP had relaxed them. The ions' part of κ is VASP's, with Born charges from a finite field at one k-point. The spectrum is VASP's, of independent electrons on a 3×3×3 mesh, with the empty bands raised by HSE06's shift. Tauc's line is fitted where α is 30,000 to 200,000 per cm, and no gap is given where it ends well below the cells' lowest transitions. The index is at 633 nm, from our DFT code's ε∞, with that spectrum's dispersion.", "check_against_measurements": {"summary": "Against measurements on dense films and bulk glasses of oxides and oxynitrides, this method's mean error, and its root-mean-square error in a change, were: density 1% low and 5% (45 cases); Young's modulus 18% low and 21% (29 cases); index 1% high and 3% (34 cases); dielectric constant κ 3% low and 37% (76 cases); Tauc gap 13% low and 23% (31 cases, and 1 with no value). Over amorphous materials of all sorts, they were 1% high and 2% for 50 bond lengths, and 1% high and 13% for 53 coordination numbers. No formation energy or thermal conductivity was compared. Those cases had ε∞ from VASP's finite field at one k-point, so the index and κ with our DFT code's ε∞ haven't been compared with measurements.", "properties": {"density": {"bar": "met", "least_change_taken_as_resolved": "12%"}, "Young's modulus": {"bar": "missed, with an error in a change of 21% (23% among films), against a bar of 11% and 64% for predicting no change", "least_change_taken_as_resolved": "26%"}, "refractive index": {"bar": "missed, with an error in a change of 4.1% among films, against a bar of 3.5% and 19% for predicting no change", "least_change_taken_as_resolved": "7%"}, "dielectric constant κ": {"bar": "missed, with an error in a change of 37% (45% among films), against a bar of 15% and 90% for predicting no change", "least_change_taken_as_resolved": "57%"}, "mean bond length": {"bar": "missed, with an error in a change of 2.7% among films, against a bar of 2% and 22% for predicting no change", "least_change_taken_as_resolved": "4%"}, "mean coordination number": {"bar": "missed, with an error in a change of 13% (15% among films), against a bar of 10% and 69% for predicting no change", "least_change_taken_as_resolved": "17%"}}}, "density_g_per_cm3": {"mean": 6.442, "standard_error": 0.042, "cells": 6}, "youngs_modulus_gpa": {"mean": 119.269, "standard_error": 1.892, "cells": 6}, "refractive_index": {"mean": 2.143, "standard_error": 0.004, "cells": 4}, "static_dielectric_constant": {"mean": 14.592, "standard_error": 0.472, "cells": 4}, "mean_coordination": {"mean": 5.328, "standard_error": 0.048, "cells": 6}, "mean_bond_length_angstrom": {"mean": 2.071, "standard_error": 0.002, "cells": 6}, "formation_energy_ev_per_atom": {"mean": -1.712, "standard_error": 0.005, "cells": 6}, "reuss_lower_bound_on_youngs_modulus_gpa": 104.657, "neighbours": {"In": {"O": {"number": 5.674, "median_distance_angstrom": 2.159}}, "O": {"In": {"number": 0.709, "median_distance_angstrom": 2.159}, "Sn": {"number": 1.69, "median_distance_angstrom": 2.067}, "Zn": {"number": 1.046, "median_distance_angstrom": 2.017}}, "Sn": {"O": {"number": 5.813, "median_distance_angstrom": 2.067}}, "Zn": {"O": {"number": 4.529, "median_distance_angstrom": 2.017}}}, "notes_on_the_results": {"remarks": ["HSE06's highest filled and lowest empty levels at Γ, which may be a defect's, lie 2.16, 2.29, 2.24, 2.37 eV apart in the cells. It puts the six levels on each side of the gap 1.19 eV further apart, on average, than r²SCAN does.", "No Tauc gap is given, since the fitted line ends below the cells' lowest transitions.", "The cells' own indices are 2.143, 2.130, 2.151, 2.147, and those cells' mean density is 6.408 g/cm³."]}, "run_times": ["r²SCAN response to a field in our DFT code, 4 runs (97 to 104 atoms): 27 to 36 s each on one H100."]}